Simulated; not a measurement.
{"formula": "SmOs4B4", "space_group": "P4_2/n", "property": "surface energy and work function", "of": {"face": "(1 0 0)", "termination": "B, with B at 0.41 Å and Os at 0.55 Å beneath it as cut"}, "method": {"name": "r²SCAN on a slab", "program": "our DFT code", "known_error": "In our r²SCAN tests, work functions were 0.2 eV too low on average and up to 0.7 (37 faces of 16 crystals), and five elements' mean surface energies within 21% of measurement; compounds' are untested."}, "notes": ["The surface stress is rough: in our test on one face of a metal, it went from 0.8 to 1.9 N/m with the mesh and the thickness.", "The slab is bare and stoichiometric. A learned potential (PET-OMat) chose its cut and starting positions, from which r²SCAN relaxed it. A reconstruction may have been missed, and no other thickness was tried.", "The values leave out spin–orbit coupling.", "The remaining notes are on the crystal's structure and ground state.", "Sm is calculated as trivalent, with its 4f electrons held in the core, so their moment and levels are left out. Its PAW file is pslibrary's, regenerated with an added f projector that was set by agreement with VASP.", "The ground state's values with spin–orbit coupling are our DFT code's without it, plus the changes that VASP finds in r²SCAN, since our DFT code can't add it with our PAW files that hold 4f electrons in the core."], "structure": {"origin_choice": 2, "cell": {"a": 7.559, "c": 3.991}, "sites": [["Sm", "2a", 0.25, 0.25, 0.25], ["Os", "8g", 0.1042, 0.6432, 0.1372], ["B", "8g", 0.0312, 0.914, 0.1391]], "relaxed_in": "r²SCAN", "starting_structure": "a calculated one from the Materials Project", "slab": {"atoms": 36, "thickness_A": 15.1, "surface_cell": {"a": 3.99, "b": 7.56, "gamma": 90.0}}}, "values": {"surface_energy_J_per_m2": 2.53, "work_function_eV": 5.15, "tensile_surface_stress_averaged_over_directions_N_per_m": 0.6, "outer_atoms_move_out_from_slab_middle_A": {"B": -0.34}}, "ground_state": {"method": "r²SCAN", "program": "our DFT code", "energy_above_hull_meV_per_atom": 0, "magnetic_order_without_4f_moments": "none"}, "notes_on_the_results": {"notes": ["The cut breaks 13.3 Os–B (2.15 Å), 13.3 Sm–B (2.91 to 3.06 Å), 13.3 Sm–Os (3.20 Å), 6.6 B–B (1.77 Å) and 6.6 Os–Os (2.89 Å) bonds per nm², besides 6.6 Sm–B (3.46 Å) contacts, for the two new faces together.", "Another cut of this face gives 2.48 J/m²."]}, "run_times": {"this_property": ["The learned potential PET-OMat, first guess at the structure, which DFT may not use (18 atoms): 10 s on 4 vCPUs (AMD EPYC).", "The learned potential PET-OMat, screening and relaxations of candidate slabs, 3 runs (at most 112 atoms): from 94 s (1 face) to 7.2 min (13 faces) on 16 vCPUs (AMD EPYC), summing to 11 min.", "Our DFT code, r²SCAN relaxation in a fixed cell, 5 runs (cell with vacuum): from 52 s (36 atoms, 50 k-points, 6 steps) to 5.1 min (72 atoms, 25 k-points, 8 steps) on 16 vCPUs, summing to 11 min.", "Our DFT code, r²SCAN single point, 10 runs: from 18 s (18 atoms, 1,088 k-points) to 2.4 min (36 atoms, 504 k-points) on 16 vCPUs, summing to 12 min.", "Together these used 9.0 vCPU-hours.", "These runs were for 5 cuts of its faces together."]}}